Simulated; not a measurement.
{"formula": "Sr2Au3Zn4Sn", "space_group": "P-4m2", "property": "relaxed structure and formation energy", "method": {"name": "r²SCAN", "program": "dft", "known_error": "On alloys and other crystals with few anions or none in our tests, it missed measured formation enthalpies by 0.05 eV per atom and volumes by 1.5% on average. Its competing phases and elements may have used any of our builds. Put on one zero, their energies agreed within 0.13 meV per atom in nine of ten, but about one magnetic run in fifty ended in another state."}, "notes": ["A learned potential took the relaxation's first steps, and DFT finished it. No distortion of lower symmetry was looked for, except any that an order of spins or orbitals brings, so the crystal may be unstable against one.", "The values with spin–orbit coupling rest on a further run, with no atom moved. All the others leave it out.", "The hull is built from a list of measured and predicted phases of these elements, in the same method. Most of those were relaxed by a learned potential and then loosely by DFT, which in a few left the potential's cell as it was.", "In our tests the cohesive energies of 22 transition metals missed by 0.4 eV per atom on average, and a compound carries its elements' errors in proportion.", "The states at the Fermi level are averaged over about 0.1 eV.", "A label such as Au1 counts that element's sites, in the structure's order.", "The formation energy is relative to fcc Sr (ferromagnetic in r²SCAN, unlike the real metal; the moments lower that metal by about 8 meV per Sr atom), fcc Au, hcp Zn and grey Sn.", "Our list of phases has no other structure of this formula, so none was compared.", "r²SCAN puts grey tin, the reference for Sn, about 0.1 eV per atom too far below white tin, the metal (against the real difference in Mehl et al., arXiv:2010.07168). So a metal's formation energy can be about 0.1 eV too high for each Sn atom, as our fit to measured intermetallics also finds, with a wide scatter. That changes its energy above the hull only where elemental Sn is a competing phase."], "structure": {"cell": {"a": 4.422, "c": 11.077}, "sites": [["Sr", "2g", 0, 0.5, 0.2555], ["Au", "1a", 0, 0, 0], ["Au", "2g", 0, 0.5, 0.6268], ["Zn", "1c", 0.5, 0.5, 0.5], ["Zn", "1d", 0, 0, 0.5], ["Zn", "2g", 0, 0.5, 0.858], ["Sn", "1b", 0.5, 0.5, 0]], "relaxed_in": "r²SCAN", "before_relaxation": {"source": "a calculated one from the Alexandria database", "space_group": "P-4m2", "cell": {"a": 4.437, "c": 11.395}, "sites": [["Sr", "2g", 0, 0.5, 0.2581], ["Au", "1a", 0, 0, 0], ["Au", "2g", 0, 0.5, 0.6289], ["Zn", "1c", 0.5, 0.5, 0.5], ["Zn", "1d", 0, 0, 0.5], ["Zn", "2g", 0, 0.5, 0.8554], ["Sn", "1b", 0.5, 0.5, 0]]}}, "values": {"formation_energy_eV_per_atom": -0.515, "energy_above_hull_meV_per_atom": 34, "cohesive_energy_eV_per_atom": 2.82, "band_gap_eV": 0.0, "states_at_fermi_level_per_eV_per_atom": 0.44, "unenhanced_sommerfeld_coefficient_mJ_per_K2_per_mol_of_atoms": 1.03, "density_g_per_cm3": 8.79, "volume_Å3_per_atom": 21.66, "magnetic_order": "none", "formation_energy_with_spin_orbit_eV_per_atom": -0.524, "band_gap_with_spin_orbit_eV": 0.0, "states_at_fermi_level_with_spin_orbit_per_eV_per_atom": 0.43, "dimensions_of_bonding": 3, "is_polar": false, "nearest_neighbours_Å": {"Au–Zn": 2.56, "Zn–Sn": 2.71, "Sr–Zn": 3.37}, "neighbours": {"Sr": "8 Zn (4 at 3.37 and 4 at 3.50 Å), 6 Au (4 at 3.39 and 2 at 3.59 Å) and 2 Sn at 3.59 Å", "Au1": "4 Zn at 2.71 Å, 4 Sn at 3.13 Å and 4 Sr at 3.59 Å [distorted cuboctahedron]", "Au2": "5 Zn (1 at 2.56 and 4 at 2.62 Å) and 4 Sr at 3.39 Å", "Zn1 and Zn2": "4 Au at 2.62 Å, 4 Zn at 3.13 Å and 4 Sr at 3.50 Å [distorted cuboctahedron]", "Zn3": "3 Au (1 at 2.56 and 2 at 2.71 Å), 2 Sn at 2.71 Å and 4 Sr at 3.37 Å", "Sn": "4 Zn at 2.71 Å, 4 Au at 3.13 Å and 4 Sr at 3.59 Å [distorted cuboctahedron]"}, "lowest_mixture_of_other_formulas": [{"formula": "SrAu2Zn2", "space_group": "I4/mmm", "share_of_atoms": 0.387, "formation_energy_eV_per_atom": -0.558, "structure_is_from": "OQMD"}, {"formula": "SrAuSn", "space_group": "Pnma", "share_of_atoms": 0.3, "formation_energy_eV_per_atom": -0.815, "structure_is_from": "the Materials Project"}, {"formula": "SrAu4Zn9", "space_group": "I4/mcm", "share_of_atoms": 0.158, "formation_energy_eV_per_atom": -0.346, "structure_is_by_analogy": true}, {"formula": "Sr4Zn51", "space_group": "R-3", "share_of_atoms": 0.155, "formation_energy_eV_per_atom": -0.219, "structure_is_from": "the Materials Project"}], "energy_above_that_mixture_meV_per_atom": 34}, "notes_on_the_results": {"notes": ["No lower state came from starting with parallel spins."]}, "run_times": {"relaxation_and_ground_state": ["The learned potential PET-MAD, first guess at the structure, which DFT may not use (10 atoms): 11 s on 4 vCPUs (Intel Xeon).", "r²SCAN single point, 5 runs (10 atoms): from 10 s (144 k-points, light settings) to 25 s (384 k-points) on 4 vCPUs (AMD EPYC), summing to 1.7 min.", "r²SCAN relaxation, 2 runs (10 atoms, 5 steps): 12 s (196 k-points) and 21 s (384 k-points) on 16 vCPUs (AMD EPYC).", "r²SCAN single point with band energies (10 atoms, 196 k-points, bands at 121 k-points): 18 s on 16 vCPUs (AMD EPYC).", "r²SCAN single point with density of states (10 atoms, 147 k-points, 1,176-point k-mesh for the density of states): 16 s on 16 vCPUs (AMD EPYC).", "r²SCAN+SOC single point with density of states (10 atoms, 147 k-points, 1,176-point k-mesh for the density of states): 50 s on 16 vCPUs (AMD EPYC).", "Together these used 39 vCPU-minutes."]}}